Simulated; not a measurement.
{"property": "binding of a point defect to a dislocation", "host": "AlSb", "host_structure": "zinc-blende", "dislocation": "90° Shockley partial", "burgers_vector": "1/6⟨112⟩, 2.52 Å long", "line": "⟨110⟩", "glide_plane": "{111}", "core": "Sb core", "form": "glide set, with the double-period reconstruction", "defect": "S in place of Sb", "series": ["Substitutes for Sb, and its vacancy, at the 90° Shockley partial (Sb core; double period) in AlSb, by defect", "S in place of Sb at the dislocations of AlSb, by dislocation"], "definition": "The defect's energy in the perfect crystal less that at its best place found at the core, each over the same cell without it, so that a positive value means attraction. The defect is defined by the atoms added and removed, and may take any shape. The main value has the Fermi level 40% of the way up each method's own gap, which is about as near to the middle as the clean cores stay neutral in both r²SCAN and HSE06, and on each side the charge that HSE06 makes stable there, among those found. The cores' own bands keep their filling.", "cell": "A periodic cell of 576 atoms, 17.5 Å long along the line, has two straight dislocations of opposite sign, joined by a ribbon of intrinsic stacking fault. Each lies 21 Å from the nearest other, and the cell was strained to cancel its mean stress, except along the line. The two cores are chemically unlike, and can carry opposite charges, which shifts each one's electrostatic potential. One dislocation takes the defect.", "method": "Plane-wave PAW DFT in our DFT code, at 0 K, with no vibrations or spin–orbit coupling. Every run has a cutoff of 330 eV (the middle of its fade, and below the program's default for many elements), with our DFT code's larger frozen core for Sb, and Gaussian smearing of 0.01 eV. r²SCAN relaxed the structures, at its own lattice. The values in HSE06 and a dielectric-dependent r²SCAN hybrid (9.7% exact exchange, which is 1/ε∞ in r²SCAN) are single points on those. Each supercell's energy follows our DFT code's search for lower electronic states, magnetic ones included. The reference is a perfect supercell of 576 atoms with the same length along the line. Forces are under 0.02 eV/Å, at the k-point (¼, ¼, ¼). Charged cells have Kumagai and Oba's correction, with r²SCAN's static permittivity (a mean of 11.6), and the two cells are aligned by the potential at the atoms farthest from the cores. A charge counts only where our own test finds its carriers bound to the defect, and not spread through the cell or along a core. A carrier that only a hybrid's own relaxation would trap is missed.", "search": "At the core the learned potential PET-MAD made 64 relaxations, from unlike sites and from random leaps. At each charge of the main search another learned potential relaxed 44 starts. DFT relaxed 28 structures: the lowest of those and some sites picked for their strain or bonding, and at other charges its own lowest and some with a bond opened. The perfect crystal was searched likewise, with 9 in DFT.", "known_errors": "This kind of calculation missed its small check against measurements. In Si, r²SCAN binds neutral O 44% and neutral B 90% more strongly than measured, and neutral Au 53% more weakly, though measurements average over sites. A weaker check of sites, mostly against images of nitride alloys, passed with 9 of 10: in eight cases in GaN, AlN and diamond (four from one experiment) r²SCAN puts the solute on the observed side of the core, as its size alone would, and in GaN it picks the dislocation that gathers more Al, but not the one that gathers more Mg. Binding energies in other hosts, and the charge levels, are unchecked. In 15 repeats, a cell with 1.8 times the atoms changed r²SCAN's binding by 0.025 eV (3%) on average, and by up to 0.08 eV (20%) for a charged dopant in GaAs. In 5, a longer line changed it by 0.016 eV (1%) on average. In 29 random cases, two searches from different seeds, one twice as wide and neither with exchanges of atoms, gave main values within 0.05 eV in 25. For a vacancy and an interstitial in SiC they differed by 0.6 and 0.7 eV (19 and 66%). In 6 cases the energy at some charge differed by over 0.1 eV, so the other charges and the levels are less sure. On 67 bindings in 14 semiconductors, r²SCAN in VASP differed by 0.024 eV (2%) on average, and at most by 0.18 eV (43%), for Cu in InP. That leaves out five in which VASP ended in another spin state, and those in which it gave no value. In 58 tests of r²SCAN, PBEsol and RPBE on small cells, these settings gave forces within 0.5% of those at 600 eV with the default cores.", "doubts": ["A charged defect's binding here includes the electrostatic potential of a charged line, which depends on the distance to the other core, and in a real crystal on its screening."], "charge": {"at_the_core": -1, "in_the_perfect_crystal": 1}, "binding_energy_eV": {"r²SCAN": 1.48, "HSE06": 1.29, "dielectric-dependent r²SCAN hybrid": 1.4}, "agreement": "All find attraction. They span 0.19 eV, or 14% of their mean size.", "by_charge": {"+1": {"r²SCAN at the core": "4 Al at 2.41–2.52 Å, 0.0 μB", "r²SCAN in the perfect crystal": "4 Al at 2.53–2.54 Å, 0.0 μB", "binding_eV": {"r²SCAN": 0.33, "HSE06": 0.33}}, "0": {"r²SCAN at the core": "4 Al at 2.44–2.51 Å, 1.0 μB, and metastable, as freeing carriers to a band gains 0.50 eV", "r²SCAN in the perfect crystal": "4 Al at 2.52–2.54 Å, 1.0 μB"}, "−1": {"r²SCAN at the core": "3 Al at 2.33–2.39 Å, 0.0 μB", "r²SCAN in the perfect crystal": "3 Al at 2.32–2.36 Å, 0.0 μB", "binding_eV": {"r²SCAN": 2.72, "HSE06": 2.71}}, "−2": {"r²SCAN at the core": "3 Al at 2.33–2.39 Å, 1.0 μB, but not stable while the clean core is neutral, so the core itself may hold these carriers", "r²SCAN in the perfect crystal": "not calculated"}, "−3": {"r²SCAN at the core": "3 Al at 2.33–2.39 Å, 0.0 μB, but not stable while the clean core is neutral, so the core itself may hold these carriers", "r²SCAN in the perfect crystal": "leaves electrons in a band"}}, "charge_levels": {"about": "Transitions between the charges that count, in eV above the perfect crystal's valence edge, so with no shallow, hydrogen-like ones. HSE06 has only the charges that r²SCAN makes stable, or nearly so, in or near its gap, at the core or in the crystal. The core's are given only within the window in which the clean core stays neutral, as judged by the clean array's bands and by opening a bond to trap two carriers. Here it's narrowed by a deeper trap, which separate runs found by relaxing a guest's charged form without the guest.", "r²SCAN": {"crystal's_gap": 1.52, "in_the_perfect_crystal": {"+1/−1": 1.23}, "window": [0.31, 0.63], "at_the_core": "none found", "binding_eV_with_the_Fermi_level_at_the_window's_ends": [0.88, 1.52]}, "HSE06": {"crystal's_gap": 1.79, "in_the_perfect_crystal": {"+1/−1": 1.42}, "window": [0.31, 0.85], "at_the_core": "none found", "binding_eV_with_the_Fermi_level_at_the_window's_ends": [0.48, 1.56]}}, "by_place": {"about": "r²SCAN's binding at each unlike place that it relaxed, with the charge +1 there and in the perfect crystal. It leaves out 4 where the defect didn't hold that charge or the other dislocation changed, which may be lower.", "columns": ["x from the core's middle (Å)", "y", "the clean site's volume (% over the crystal's)", "nearest atoms", "binding (eV)"], "rows": [[-2.3, -4.3, -5.6, "4 Al at 2.41–2.52 Å", 0.33], [1.4, -4.3, -4.4, "4 Al at 2.43–2.63 Å", 0.12], [-9.9, 10.2, 0.1, "4 Al at 2.53–2.54 Å", -0.02, "between the dislocations"]]}, "structures_in_r²SCAN": {"about": "Of the main states. Atoms are given in Å from the guest, with z along the line, and at the core y normal to {111}. The crystal's nearest neighbours are 2.68 Å apart. A Löwdin charge depends on its basis, and suits only a comparison of the two places.", "clean_core": {"period_ang": 8.74, "in_8.74_ang_of_line": {"rings_of_3_4_5_or_7_atoms": {"5": 4, "7": 8}, "atoms_without_their_four_usual_neighbours": {"Sb bonded to 3 Al and 1 Sb": 4}}, "shortest_and_longest_bonds_ang": {"Al–Sb": [2.61, 2.79], "Sb–Sb": [2.9, 2.9]}, "least_and_greatest_bond_angle_deg": [95, 133]}, "at_the_core": {"ang_from_the_core's_middle": 4.2, "side": "the extra half-plane's (compressed)", "clean_site's_Voronoi_volume_percent_over_the_crystal's": -2.3, "clean_site's_neighbours": {"Al": 4}, "electron's_potential_energy_at_the_clean_site_over_the_far_atoms'_eV": -0.3, "nearest_atoms": "3 Al at 2.33–2.39 Å", "ang_off_its_site": 0.62, "host_atoms_that_moved_over_0.3_bonds": 5, "Lowdin_charge_e": -0.32, "moment_added_to_the_cell_muB": 0.0, "charge_correction_eV": 0.05, "atoms": ["S 0.00 0.00 0.00", "Al -0.84 1.05 1.90", "Al -0.09 -2.35 -0.01", "Al -0.53 0.96 -2.13", "Sb 2.78 0.25 -2.24", "Sb -3.23 0.27 -1.97", "Sb 0.60 0.08 3.87", "Sb 3.16 0.10 2.43", "Sb -3.38 0.27 2.38", "Sb 1.07 -3.34 -2.20", "Al 4.04 1.09 -0.04", "Sb -2.53 -3.34 0.06", "Sb 1.12 -3.46 2.10", "Sb -0.18 3.70 2.08", "Sb -0.12 3.66 -2.15", "Al -4.52 1.21 0.14", "Al 3.51 -2.33 -2.19", "Sb -0.52 0.06 -4.75"]}, "in_the_perfect_crystal": {"nearest_atoms": "4 Al at 2.53–2.54 Å", "ang_off_its_site": 0.0, "host_atoms_that_moved_over_0.3_bonds": 0, "Lowdin_charge_e": -0.25, "moment_added_to_the_cell_muB": 0.0, "charge_correction_eV": 0.07, "atoms": ["S 0.00 0.00 0.00", "Al 0.00 -2.53 0.00", "Al 2.39 0.84 0.00", "Al -1.20 0.84 2.08", "Al -1.20 0.84 -2.08", "Sb 1.25 -3.50 2.16", "Sb -1.23 3.52 2.14", "Sb 3.72 -0.01 2.16", "Sb -3.73 -0.01 2.14", "Sb 1.25 -3.50 -2.16", "Sb 3.72 -0.01 -2.16", "Sb -1.23 3.52 -2.14", "Sb 2.47 3.52 0.00", "Sb -3.73 -0.01 -2.14", "Sb -2.50 -3.51 0.00", "Sb 0.01 -0.01 4.32", "Sb 0.01 -0.01 -4.32"]}}, "run_times": ["r²SCAN relaxation of the host alone in the dipole's cell, with a search for lower electronic states, in our DFT code (576 atoms): 659 s on 32 vCPUs (AMD EPYC).", "a search of a defect's sites and shapes, with the learned potential PET-MAD, 2 runs (576 atoms): 149 to 214 s each on 16 vCPUs (AMD EPYC).", "r²SCAN relaxation of the defect in the dipole's cell, with a search for lower electronic states, in our DFT code, 28 runs (576 atoms): 35 to 129 s each on one H100.", "relaxations with a learned potential, and not DFT, 9 runs (576 atoms): 3 to 17 s each on one shared H100.", "r²SCAN relaxation of the host after the guest has left, in the dipole's cell, with a search for lower electronic states, in our DFT code, 6 runs (576 atoms): 56 to 104 s each on one H100.", "HSE06 single point of the defect in the dipole's cell, with a search for lower electronic states, in our DFT code, 4 runs (576 atoms): 64 to 67 s each on one H100.", "HSE06 single point of the host alone in the dipole's cell, with a search for lower electronic states, in our DFT code (576 atoms): 63 s on one H100.", "r²SCAN relaxation of carriers that the clean core traps, in the dipole's cell, with a search for lower electronic states, in our DFT code, 2 runs (576 atoms): 58 to 95 s each on one H100.", "HSE06 single point of carriers that the clean core traps, in the dipole's cell, with a search for lower electronic states, in our DFT code (576 atoms): 68 s on one H100.", "dielectric-dependent r²SCAN hybrid single point of the defect in the dipole's cell, with a search for lower electronic states, in our DFT code (576 atoms): 91 s on one H100.", "dielectric-dependent r²SCAN hybrid single point of the host alone in the dipole's cell, with a search for lower electronic states, in our DFT code (576 atoms): 90 s on one H100.", "r²SCAN relaxation of the host alone in the perfect supercell, with a search for lower electronic states, in our DFT code (576 atoms): 31 s on one H100.", "r²SCAN relaxation of the defect in the perfect supercell, with a search for lower electronic states, in our DFT code, 9 runs (576 atoms): 35 to 130 s each on one H100.", "HSE06 single point of the defect in the perfect supercell, with a search for lower electronic states, in our DFT code, 2 runs (576 atoms): 63 to 67 s each on one H100.", "HSE06 single point of the host alone in the perfect supercell, with a search for lower electronic states, in our DFT code (576 atoms): 67 s on one H100.", "dielectric-dependent r²SCAN hybrid single point of the defect in the perfect supercell, with a search for lower electronic states, in our DFT code (576 atoms): 93 s on one H100.", "dielectric-dependent r²SCAN hybrid single point of the host alone in the perfect supercell, with a search for lower electronic states, in our DFT code (576 atoms): 93 s on one H100."]}